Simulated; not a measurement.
{"formula": "Sr3Pd4Zn2", "space_group": "C2/m", "property": "plasma frequency and Fermi velocity", "method": {"name": "r²SCAN", "program": "The DFT code and BoltzTraP2 26.3.1", "known_error": "In our tests on 28 metals, its plasma frequencies missed the measured ones by 13% in the median and were mostly too high, most of all in the magnets Fe and FeSn, at 1.7 and 2.6 times the measured."}, "notes": ["BoltzTraP2 interpolated the bands from 2023 irreducible k-points. The sums over the Fermi surface are at 300 K, without spin–orbit coupling. The plasma frequency is Drude's, unscreened. All electrons are taken to have one mean free path λ, which isn't calculated. Correlations that make electrons heavier are left out."], "values": {"plasma_frequency_eV": 3.86, "rms_fermi_velocity_1e5_m_per_s": 6.24, "resistivity_times_mean_free_path_1e-16_ohm_m2": 21.5, "lowest_plasma_frequency_eV": 3.16, "highest_plasma_frequency_eV": 4.56, "resistivity_times_mean_free_path_along_best_axis_1e-16_ohm_m2": 15.9, "resistivity_times_mean_free_path_along_worst_axis_1e-16_ohm_m2": 32.4}, "structure": {"cell": {"a": 11.107, "b": 4.454, "c": 8.745, "beta": 108.69}, "sites": [["Sr", "2a", 0, 0, 0], ["Sr", "4i", 0.3693, 0, 0.3029], ["Pd", "4i", 0.1011, 0, 0.4279], ["Pd", "4i", 0.2804, 0, 0.9274], ["Zn", "4i", 0.3278, 0, 0.6626]], "relaxed_in": "r²SCAN", "starting_structure": "a calculated one from the Alexandria database"}, "ground_state": {"method": "r²SCAN", "program": "dft", "energy_above_hull_meV_per_atom": 48, "magnetic_order": "none"}, "notes_on_the_results": {"notes": ["The plasma frequency is 4.56 eV along b, 3.75 at 9° from [10−1] and 3.16 at 5° from [101], with a root mean square of 3.86. On their own k-mesh, these sums have 0.33 states per eV and atom at the Fermi level.", "The resistivity times λ is 15.9 × 10⁻¹⁶ Ω m² along b, 21.8 at 5° from [10−1] and 32.4 at 9° from [101], with a harmonic mean of 21.5.", "The remaining notes are on the crystal's structure and ground state.", "Another structure of this formula, one from Alexandria in space group C2/m too but with its atoms arranged differently, lies 39 meV per atom below the crystal."]}, "run_times": {"this_property": ["r²SCAN single point with band energies, 8 runs (9 atoms, 240 k-points): from 9 s (bands at 128 k-points) to 23 s (bands at 1,012 k-points) on 16 vCPUs (AMD EPYC), summing to 2.6 min.", "BoltzTraP2, band interpolation and Boltzmann transport, 4 runs (9 atoms, 4 bands): from 4 s (128 irreducible k-points) to 17 s (2,023 irreducible k-points) on 4 vCPUs (Intel Xeon), summing to 32 s.", "Together these used 43 vCPU-minutes."]}}